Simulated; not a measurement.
{"formula": "NaMnF3", "space_group": "Pnma", "property": "the elastic constants, and the bulk, shear and Young's moduli", "method": {"name": "small strains, starting from the crystal as relaxed in r²SCAN+U (U = 1.7 eV on Mn)", "program": "our DFT code", "run_in": "r²SCAN+U", "as_run": ["Our DFT code strained the relaxed crystal, in r²SCAN+U."], "in_general": "The cell is strained slightly along each independent direction, its atoms are relaxed, and the elastic constants are read from the stresses, in the ground state's own method and magnetic order. The moduli are Hill's means for a dense polycrystal at 0 K. They say how a perfect crystal gives at first, and nothing of when it yields or breaks. Our DFT code, VASP or ABINIT gives the forces and stresses, and our own scripts fit the constants to them. Outside our DFT code they also relax the atoms, and they correct VASP's stress for its cutoff."}, "notes": ["Our DFT code strained the relaxed crystal, in r²SCAN+U."], "values": {"bulk_modulus_in_GPa": 67, "shear_modulus_in_GPa": 29, "Young's_modulus_in_GPa": 75}, "structure": {"cell": {"a": 5.756, "b": 7.968, "c": 5.506}, "sites": [["Na", "4c", 0.0616, 0.25, 0.5182], ["Mn", "4a", 0, 0, 0], ["F", "4c", 0.4428, 0.25, 0.3757], ["F", "8d", 0.1951, 0.5656, 0.3098]], "relaxed_in": "r²SCAN+U (U = 1.7 eV on Mn)", "starting_structure": "a measured one from the Crystallography Open Database"}, "notes_on_the_results": {"notes": ["Elastic constants in GPa (atoms relaxed under strains of about 1%, x along a and y in the plane of a and b): C₁₁ = 126, C₁₂ = 43.7, C₁₃ = 55.1, C₂₂ = 108, C₂₃ = 40.0, C₃₃ = 95.8, C₄₄ = 21.6, C₅₅ = 33.1, C₆₆ = 27.8.", "A polycrystal, by Hill's mean: bulk modulus 66.8 GPa, shear modulus 28.7 GPa, Young's modulus 75.3 GPa, Poisson's ratio 0.31."]}, "run_times": {"this_calculation": ["Our DFT code, r²SCAN+U relaxation in a fixed cell for the elastic constants, 7 runs (20 atoms, 72 k-points, spin-polarised): from 12 s (3 steps) to 45 s (4 steps) on 16 vCPUs, summing to 3.0 min."]}}